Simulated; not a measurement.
{"formula": "LaAuO", "space_group": "R-3m", "property": "band gap", "method": {"name": "HSE06, without phonons or spin–orbit coupling, but for the values that name the coupling", "program": "dft", "known_error": "In our tests on 27 semiconductors to which it gave under 1 eV, HSE06 missed the measured gap by 0.2 eV on average."}, "notes": ["HSE06's band edges were sought on its k-mesh, at points where the ground state's bands lie at or near their edges, and where its own levels pointed to a narrower gap. So a place that symmetry doesn't fix is usually taken from those bands, and is only rough.", "The change that spin–orbit coupling makes to the gap is from HSE06 made self-consistent with it.", "Coordinates of k are in the reciprocal axes of the conventional cell."], "caution": "The crystal's structure or ground state is in some doubt; see the notes after the results.", "structure": {"cell": {"a": 4.087, "c": 26.454}, "sites": [["La", "6c", 0, 0, 0.1095], ["Au", "6c", 0, 0, 0.3613], ["O", "6c", 0, 0, 0.2001]], "relaxed_in": "r²SCAN", "starting_structure": "a calculated one from the Alexandria database"}, "values": {"band_gap_eV": 0.92, "gap_type": "indirect", "valence_top_at": "near k = (0.12, 0.12, 0)", "conduction_bottom_at": "zone-boundary point k = (0.5, 0, 0.5)", "least_direct_gap_eV": 1.74, "least_direct_gap_at": "near k = (0.42, 0.02, 1)", "band_gap_with_spin_orbit_eV": 0.9, "least_direct_gap_with_spin_orbit_eV": 1.68}, "ground_state": {"method": "r²SCAN", "program": "dft", "energy_above_hull_meV_per_atom": 70, "band_gap_eV": 0.82, "band_gap_with_spin_orbit_eV": 0.79, "magnetic_order": "none"}, "notes_on_the_results": {"notes": ["The remaining notes are on the crystal's structure and ground state.", "The crystal lies 70 meV per atom above another structure of this formula, one from Alexandria in space group P4/nmm."]}, "run_times": {"this_property": ["HSE06 single point with band energies, 2 runs (6 atoms): 8 s (32 k-points, bands at 2 k-points) and 14 s (121 k-points, bands at 4 k-points) on 16 vCPUs (AMD EPYC).", "HSE06+SOC single point with band energies (6 atoms, 32 k-points, bands at 2 k-points): 49 s on 16 vCPUs (AMD EPYC).", "Together these used 19 vCPU-minutes."]}}